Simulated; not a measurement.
{"formula": "Cs(BF4)2", "space_group": "C2/m", "property": "refractive index and optical absorption", "method": {"name": "r²SCAN by independent particles, moved to HSE06's gap, without excitons, local fields, phonons or spin–orbit coupling", "program": "dft", "known_error": "We have no test on magnets, and in our tests on 54 other crystals with direct gaps over 1.2 eV, it missed the refractive index measured below the gap by 3% on average."}, "notes": ["The onsets share the error of HSE06's gap. We have no test on such magnets, and in our tests on 44 magnetic insulators of 3d metals HSE06 missed the measured gap by 0.7 eV on average.", "Coordinates of k are in the reciprocal axes of the conventional cell.", "The remaining notes are on the crystal's structure and ground state.", "Where the moments lie on non-metals, the gap in r²SCAN can be far narrower than a hybrid functional's.", "r²SCAN can choose the wrong magnetic order, or give one to a crystal that really has none."], "caution": "Some of these results are doubtful; see the notes after them.", "structure": {"cell": {"a": 8.592, "b": 6.88, "c": 7.326, "beta": 123.37}, "sites": [["Cs", "2a", 0, 0, 0], ["B", "4i", 0.2524, 0, 0.7129], ["F", "4i", 0.2134, 0, 0.5043], ["F", "4i", 0.4638, 0, 0.8435], ["F", "8j", 0.199, 0.1656, 0.7675]], "relaxed_in": "r²SCAN", "starting_structure": "a calculated one from the Alexandria database"}, "values": {"refractive_index_at_long_wavelengths": 1.5, "electronic_permittivity": 2.25, "refractive_index_at_589_nm": 1.63, "refractive_index_at_589_nm_by_polarisation": {"along b": 1.34, "at 3° from a": 1.36, "nearly perpendicular to the ab plane": 2.08}, "birefringence_at_long_wavelengths": 0.44, "birefringence_at_589_nm": 0.74, "abbe_number": null, "onset_of_direct_absorption_at_1_per_μm_eV": 2.74, "onset_above_band_gap_eV": 0.07, "onset_of_direct_absorption_at_10_per_μm_eV": 2.89, "direct_absorption_at_589_nm_per_μm": 0, "efficiency_of_an_ideal_solar_cell_0.5_μm_thick_by_direct_absorption_percent": 7.0}, "ground_state": {"method": "r²SCAN", "program": "dft", "energy_above_hull_meV_per_atom": 38, "magnetic_order": "ferromagnetic", "kind_of_order_is_decided_in_this_method": false}, "notes_on_the_results": {"notes": ["Every transition is moved up by 1.54 eV, which makes the least direct gap 2.67 eV, as in HSE06. That is also its band gap, to within 0.02 eV.", "The transition across r²SCAN's least direct gap, at a point near k = (0.2, 0, −0.43), is forbidden or nearly so: its Kane energy 2|p|²/m is under 0.01 eV. No transition at that point up to 3.0 eV higher has a mean Kane energy of 1 eV.", "Some polarisation reaches 1 per μm at 2.72 eV, and each has done so by 3.36 eV. But they don't all reach it at once until 11.61 eV.", "Up to 10 eV, the mean ε₂, smoothed by 0.1 eV, has peaks of 5.6 at 3.0 eV, 0.89 at 3.9 eV, 0.95 at 4.9 eV and 0.13 at 7.0 eV.", "The mean index rises by 0.2320 from 656 to 486 nm, for an Abbe number of 2.7, which doesn't count, since the crystal absorbs at or near those wavelengths.", "Sunlight (AM1.5G) offers 4.4 mA/cm² above the band gap of 2.66 eV, of which a film 500 nm thick on a mirror, with no reflection at its front, absorbs 3.2. With only the radiative loss of a perfect absorber with that gap, a film's efficiency would be 7.0%. That is as uncertain as the absorption near the edge.", "The shift exceeds the gap that it corrects, so the strength of the absorption near the edge is uncertain. Where that absorption is strong, the index is uncertain too, even at long wavelengths. In a magnet one shift for all transitions is crude, and those within an ion's own shell, which colour many such crystals, are missing. Local fields, which are strong in a molecule or a molecular ion, would lower the index most along its bonds, and can halve the birefringence.", "The remaining notes are on the crystal's structure and ground state.", "The magnetic order is undecided, since the lowest states are too close to rank with confidence."]}, "run_times": {"this_property": ["HSE06 single point with band energies (11 atoms, 36 k-points, bands at 6 k-points, spin-polarised): 30 s on 16 vCPUs (Intel Xeon).", "r²SCAN single point with independent-particle optics (11 atoms, 252 k-points, 74 bands, k·p interpolation between the k-points, spin-polarised): 49 s on 16 vCPUs (Intel Xeon).", "r²SCAN single point with independent-particle optics (11 atoms, 252 k-points, 1 k-point for the optics, 16 empty bands, spin-polarised): 38 s on 16 vCPUs (Intel Xeon).", "Together these used 31 vCPU-minutes."]}}